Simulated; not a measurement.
{"formula": "BiGa3(BO3)4", "space_group": "R32", "property": "lattice thermal conductivity", "of": {"temperature_K": 600}, "method": {"name": "the phonons' Boltzmann equation with three-phonon, four-phonon and isotope scattering, and wave-like tunnelling between branches, on forces from r²SCAN", "program": "The DFT code, phono3py 4.13 and FourPhonon 1.3, with our own scripts for the force constants", "known_error": "In our test of r²SCAN near 300 K on 44 crystals that are bonded in three dimensions, it lay typically 13% above single crystals' measured values and 50% above polycrystals', and one in ten was off by a factor of 2."}, "notes": ["The crystal is taken as perfectly ordered, and any mixing of its elements on one kind of site, as in a solid solution, would usually lower the conductivity, and greatly if their masses differ widely.", "The conductivity is a mean over directions, for the perfect lattice as it is at 0 K, whether or not that survives to this temperature.", "The force constants were fitted to the forces in 70 randomly displaced supercells, with Born charges found by perturbation theory with r²SCAN.", "The strongest bonds set the cubic forces' share, which says little of a loosely held atom.", "The carriers' medians are weighted by the heat that each mode carries, and that of the free path needn't be the product of the other two. These medians follow whichever modes still carry the heat, so more scattering can raise them.", "Branches are counted from the lowest at each wavevector.", "The phonons' mesh has 375 wavevectors, and a listed mode's share of the heat is that of all its equivalent wavevectors together. The modes nearest Γ also stand for the longer waves that the mesh misses, so their shares, and those of the lowest frequencies, depend on the mesh.", "Tunnelling between branches is in the conductivity, and is left out of the shares of the heat and of the medians.", "An element's sites are numbered in the order in which the structure lists them.", "Wavevectors q are in the reciprocal axes of the conventional cell.", "The vibrations are calculated without spin–orbit coupling, which can shift them with such heavy atoms.", "The remaining notes are on the crystal's structure and ground state.", "With spin–orbit coupling a gap in r²SCAN is usually too narrow, so it needn't be nearer the real one than the gap without."], "values": {"conductivity_W_per_m_K": 3.3, "conductivity_by_axis_W_per_m_K": {"a": 3.2, "b": 3.2, "c": 3.3}, "isotopically_pure_conductivity_W_per_m_K": 3.3, "conductivity_in_100_nm_grains_W_per_m_K": 2.9, "conductivity_by_axis_within_one_100_nm_grain_W_per_m_K": {"a": 2.9, "b": 2.9, "c": 2.8}, "frequency_below_which_heat_is_carried_in_100_nm_grains_cm-1": {"50%": 91, "90%": 295}, "percent_of_heat_by_the_lowest_three_branches_in_100_nm_grains": 49, "lattice_thermal_diffusivity_mm2_per_s": 0.91, "isochoric_heat_capacity_MJ_per_m3_K": 3.59, "heat_carriers": {"median_free_path_nm": 7.3, "median_speed_km_per_s": 2.5, "median_lifetime_ps": 3.6, "percent_of_heat_capacity_that_carries_half_the_heat": 1.5}, "frequency_below_which_heat_is_carried_cm-1": {"50%": 75, "90%": 257}, "percent_of_heat_by_frequency_cm-1": {"0 to 50": 24, "50 to 100": 35, "100 to 150": 20, "150 to 200": 6, "200 to 250": 5, "250 to 300": 2, "300 to 350": 2, "350 to 400": 2, "over 400": 5}, "percent_of_heat_by_branch": {"1": 21, "2": 20, "3": 14, "4": 8, "5": 8, "6": 8, "7 to 60": 21}, "modes_that_carry_the_most_heat": [{"branch": 2, "at": "q = (1/5, 0, 0)", "equivalent_wavevectors": 6, "frequency_cm-1": 31, "speed_km_per_s": 3.8, "lifetime_ps": 14, "percent_of_heat": 4.8}, {"branch": 1, "at": "q = (1/5, 0, 0)", "equivalent_wavevectors": 6, "frequency_cm-1": 25, "speed_km_per_s": 3.0, "lifetime_ps": 20, "percent_of_heat": 4.2}, {"branch": 3, "at": "q = (0, 0, 1/5)", "equivalent_wavevectors": 2, "frequency_cm-1": 54, "speed_km_per_s": 5.0, "lifetime_ps": 16, "percent_of_heat": 3.8}, {"branch": 3, "at": "q = (1/5, 0, 0)", "equivalent_wavevectors": 6, "frequency_cm-1": 58, "speed_km_per_s": 5.3, "lifetime_ps": 5.9, "percent_of_heat": 3.8}, {"branch": 2, "at": "q = (1/5, 0, 1/5)", "equivalent_wavevectors": 6, "frequency_cm-1": 44, "speed_km_per_s": 3.0, "lifetime_ps": 17, "percent_of_heat": 3.4}, {"branch": 3, "at": "q = (0, 1/5, 1/5)", "equivalent_wavevectors": 6, "frequency_cm-1": 72, "speed_km_per_s": 4.4, "lifetime_ps": 5.7, "percent_of_heat": 2.5}, {"branch": 1, "at": "q = (0, 1/5, 1/5)", "equivalent_wavevectors": 6, "frequency_cm-1": 42, "speed_km_per_s": 2.5, "lifetime_ps": 13, "percent_of_heat": 1.9}, {"branch": 1, "at": "q = (1/5, 0, 1/5)", "equivalent_wavevectors": 6, "frequency_cm-1": 34, "speed_km_per_s": 2.4, "lifetime_ps": 14, "percent_of_heat": 1.9}], "heat_capacity_weighted_anharmonic_linewidth_percent_of_frequency": 3.4, "cubic_forces_at_classical_thermal_displacements_percent_of_harmonic": 18, "four_phonon_percent_of_heat_carrying_phonons_scattering": 13, "tunnelling_percent_of_conductivity": 24}, "structure": {"cell": {"a": 9.512, "c": 7.479}, "sites": [["Bi", "3a", 0, 0, 0], ["Ga", "9d", 0.5529, 0, 0], ["B", "3b", 0, 0, 0.5], ["B", "9e", 0.4455, 0, 0.5], ["O", "9e", 0.5905, 0, 0.5], ["O", "9e", 0.8545, 0, 0.5], ["O", "18f", 0.0285, 0.2165, 0.1867]], "relaxed_in": "r²SCAN", "starting_structure": "a calculated one from the Alexandria database"}, "ground_state": {"method": "r²SCAN", "program": "dft", "energy_above_hull_meV_per_atom": 8, "magnetic_order": "none"}, "notes_on_the_results": {"notes": ["The conductivity would be 11% higher without four-phonon scattering, and unchanged in the relaxation-time approximation.", "Our own correction for the longest sound waves, which phono3py's mesh samples poorly, gives 10% of the conductivity.", "The grains' walls are taken to scatter every phonon. The conductivity in grains includes 0.79 W/(m K) of tunnelling, which was calculated again with the walls' scattering added to the modes' widths. The values by axis within one grain include tunnelling.", "Tunnelling isn't calculated again for the mean values without four-phonon scattering and with one isotope of each element, but is held at 0.79 W/(m K).", "By the fitted force constants, the lowest optical mode at Γ is 55 cm⁻¹, with 42% of its kinetic energy on Bi, 36% on O (16% on O3 and 15% on O1) and 20% on Ga; and the lowest mode of the waves that double the cell, at q = (1/2, 0, 1/2), is 55 cm⁻¹, with 74% of its kinetic energy on Bi, 13% on O (10% on O3) and 11% on Ga. A mode can be low because its atoms are heavy, so these shares needn't show which atom is held most loosely.", "A separate calculation of its harmonic spectrum, by frozen waves, found no imaginary mode at its own wavevectors.", "The remaining notes are on the crystal's structure and ground state.", "Without spin–orbit coupling, a wide gap in r²SCAN of an oxide of Bi is typically within about 10% of the measured edge of absorption."]}, "run_times": {"this_property": ["Drawing of randomly displaced supercells: 2 s on 4 vCPUs (Intel Xeon).", "r²SCAN single point, 60 runs: from 8 s (60 atoms, 2×2×2 k-mesh) to 17 s (100 atoms, 9 k-points) on 16 vCPUs, summing to 11 min.", "r²SCAN single point, 14 runs: from 14 s (80 atoms, 2 k-points) to 23 s (80 atoms, 4 k-points) on 4 vCPUs (AMD EPYC), summing to 4.5 min.", "r²SCAN DFPT permittivity and Born charges with their ground state (20 atoms, 54 k-points, further k-points of its own for the field's response): 14 s on 16 vCPUs (AMD EPYC).", "phono3py and FourPhonon, phonon Boltzmann transport with three-phonon scattering and randomly sampled four-phonon processes, after a fit of force constants to given forces (20 atoms, 375 three-phonon q-points): 4.2 min on 16 vCPUs (AMD EPYC).", "Together these used 4.5 vCPU-hours."]}}